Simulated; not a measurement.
{"formula": "Fe2Ru2Ir5", "space_group": "C2/m", "property": "orbital make-up of the electronic states", "method": {"name": "r²SCAN, with Löwdin's projections of the states", "program": "our DFT code", "known_error": "In our tests on 61 crystals, our DFT code and VASP agreed within 0.05 eV on a centre and 1 point on a share nine times in ten, but another choice of orbitals often changes a share by 10 to 60% of itself, and typically moves a centre by 0.1 eV, or by 0.3 for an early metal's d and 0.7 for a metal's p."}, "notes": ["Our DFT code projects the states on free atoms' orbitals, made orthogonal by Löwdin's method, and our own script averages over energy, so counts and shares are approximate.", "A shell's centre is the mean energy of the middle 80% of its filled states, over all its element's atoms, and its marks are the means around their 10% and 90% points. Its count includes its share of the bonds, so a formally empty shell has one too.", "Energies are from the Fermi level, and states are counted down to −12 eV. A shell may have gaps between its marks, so its centre is a mean and needn't be a level. Weight in a distant band can pull a mark far out, and the centre too.", "Densities of states are of both spins, and are converged to about 5%, except beside narrow peaks and in dips. Those at the Fermi level are averaged over about 0.1 eV, so beside a steep edge they take in its tail.", "The rest of the states lies in shells that aren't named, such as most elements' outer s, or in no orbital, as between the atoms. Most metals' empty p shells aren't projected on, so their neighbours' counts and shares take in part of that weight.", "These states are calculated without spin–orbit coupling, which would split Ir 5d.", "The remaining notes are on the crystal's structure and ground state.", "r²SCAN puts the magnetic metals Cr, Fe and Co too low in energy beside many of their compounds, so one that has been made can seem unstable, most of all where that element is among its competing phases.", "r²SCAN can give a metal moments that are too large, or that the real one lacks, and can choose the wrong order."], "structure": {"cell": {"a": 11.195, "b": 3.813, "c": 6.036, "beta": 107.83}, "sites": [["Fe", "4i", 0.2206, 0, 0.3293], ["Ru", "4i", 0.3316, 0, 0.0056], ["Ir", "2a", 0, 0, 0], ["Ir", "4i", 0.1155, 0, 0.6705], ["Ir", "4i", 0.441, 0, 0.6671]], "relaxed_in": "r²SCAN", "starting_structure": "a calculated one from the Alexandria database"}, "values": {"filled_shells": {"Fe 3d": {"electrons_per_atom": 6.5, "centre_eV": -3.49, "lower_mark_eV": -5.6, "upper_mark_eV": -1.0}, "Ru 4d": {"electrons_per_atom": 7.2, "centre_eV": -3.28, "lower_mark_eV": -6.2, "upper_mark_eV": -0.7}, "Ir 5d": {"electrons_per_atom": 7.9, "centre_eV": -3.76, "lower_mark_eV": -6.5, "upper_mark_eV": -0.9}}, "states_at_the_fermi_level_per_eV_per_atom": 0.75, "mean_states_per_eV_per_atom_in_ranges_from_the_fermi_level": {"−1.5 to 0 eV": 0.96, "−0.3 to 0 eV": 0.8, "0 to 0.3 eV": 0.77, "0 to 1.5 eV": 1.14}, "shares_at_the_fermi_level_percent": {"Ir 5d": 48, "Ru 4d": 27, "Fe 3d": 17, "the rest": 8}, "states_at_the_fermi_level_per_eV_per_atom_of_its_element": {"Fe 3d": 0.57, "Ru 4d": 0.92, "Ir 5d": 0.66}}, "ground_state": {"method": "r²SCAN", "program": "our DFT code", "energy_above_hull_meV_per_atom": 85, "magnetic_order": "antiferromagnetic"}, "notes_on_the_results": {"notes": ["Within 1.5 eV of the Fermi level the density of states, per eV and atom and averaged over about 0.1 eV, is highest (1.47) at +1.40 eV. Within 1.5 eV of the Fermi level it is lowest (0.75) at +0.15 eV."]}, "run_times": {"this_property": ["Our DFT code, r²SCAN single point with density of states (9 atoms, 600 k-points, 3,888-point k-mesh for the density of states, spin-polarised): 3.1 min on 16 vCPUs (AMD EPYC)."]}}